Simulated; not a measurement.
{"subject": "A step of wet etching: the Si–Si bond of SiF₃–Si(SiH₃)(GeH₃)₂, attacked in water by water, with 3 further water molecules", "context": "The cluster is a free molecule that stands for one site of SiGe, with no lattice to hold it. The etchant is met in rinses and every aqueous bath. Clusters and etchants are crossed systematically, so this needn't be a workable etch, and one step's rate isn't a film's etch rate.", "cluster_smiles": "F[Si:1](F)(F)[Si:2]([SiH3])([GeH3])[GeH3]", "etchant_smiles": "[OH2:3]", "numbered_atoms": "1 is the centre, 2 leaves it, and 3 or an atom like it attacks. Protons on N, O, S and halogens are free to move, so the names are of the starting forms.", "total_charge": 0, "method": {"search": "A learned potential (OrbMol-v2), with a correction for the solvent that we fitted to DFT, searched at random for the complexes, intermediates and saddles, with protons passing directly or by way of the other molecules. It kept only paths on which the named etchant breaks the named bond, though a water may bind the centre too, and which leave the cluster's other bonds whole. So an attack by another of the molecules, on another bond or on a capping group may be faster. Most of that search ran on a quicker network that we taught to copy the potential, which then refined the lowest. All structures are closed shells, so no path by way of radicals, or of the solid's own electrons and holes, was searched.", "structures_and_vibrations": "B3LYP-D4 in PySCF, in a C-PCM continuum of water with SMD's radii (but at least 2 Å for metals), then converged the lowest candidates, followed each saddle downhill to both its ends by relaxations in short steps, and gave the vibrations, by differences of its forces. Its basis is def2-SVP on H to F, and def2-TZVP on heavier atoms without the main groups' f functions, with diffuse functions on N, chalcogens and halogens. Every structure, vibration and energy here is from DFT or beyond. ", "energies": "Final energies are single points by PySCF, in the def2-TZVPD basis with density fitting, in SMD's continuum of water at 25 °C, with SMD18's radii for Br and I and at least 2 Å for each metal. Elements past Kr have def2's scalar-relativistic core potentials, and there is no other relativity, no spin–orbit coupling and no counterpoise correction. The second continuum is C-PCM, with 1.2 times the van der Waals radii (1.32 Å for H, and at least 2.4 Å for metals) and no surface tensions. The values in a vacuum are on the same structures. There most ions with two or more negative charges don't bind their last electrons, which only the basis holds in. CCSD(T) is a composite estimate of its basis limit in a vacuum, with ωB97M-V's solvation energy added: Hartree–Fock in quadruple zeta, MP2's correlation extrapolated from triple and quadruple zeta (both by PySCF), and Psi4's DLPNO-CCSD(T) less its local MP2 in triple zeta, with its normal cut-offs, but for a tight one on pairs and looser ones on triples. The bases are jun-cc-pV(n+d)Z for H, B to F and Al to Cl, cc-pwCVnZ for the d block, and aug-cc-pwCVnZ less its highest diffuse shell for the heavier p block, with core potentials from Cu on. The d block's outer cores and the heavier p block's d shells are correlated, and other cores are frozen. On 14 small reactions of ours, the local approximation was 0.014 eV (0.6% of their mean size) from canonical CCSD(T) on average, and at most 0.04 eV (3%), and bound every complex a little too weakly.", "charges_and_bond_orders": "Charges, Wiberg's bond orders (both in intrinsic atomic orbitals) and frontier levels are ωB97M-V's in SMD. Atoms are numbered by their lines in that point's own structure, and angles are in degrees.", "free_energies": "A free energy adds to each method's energy the zero-point and thermal terms of a rigid rotor and harmonic oscillator, with Grimme's free-rotor entropy for soft modes, at 1 mol/L. Each state is the lowest arrangement that was found for it, with no symmetry number or entropy of conformers, so values are for one bond. Changes of conformer and of hydrogen bonds, the moves of protons away from an intermediate's centre or within the reactants' and products' complexes, and a metal's uptake of water are all taken to be fast.", "barriers_and_rates": "The barrier is the largest rise in free energy along the path, from the separate reactants, their complex, or any intermediate that is reached before that rise's top. B3LYP-D4, with estimated thermal terms, judges which minima off the path are so reached. But where such a minimum seemed deep enough to raise the barrier, and its way in lay within about 30 kJ/mol of that top, ωB97M-V at 25 °C settles it for all methods. Every method's barrier is along the path that is lowest by ωB97M-V, which needn't be its own lowest. Rates are Eyring's, with no tunnelling or recrossing. The continuum is that of pure water at 25 °C at every temperature, which is a rough stand-in for a hot or concentrated bath, and its own entropy is counted in the energy. Bringing molecules together costs a gas's entropy here, so a barrier from the separate reactants probably grows too fast with temperature, by roughly 15 kJ/mol in 100 K, and these rates give no reliable activation energy."}, "known_errors": "These calculations missed their check against measurements, in every method. On 31 measured rates of molecules in water, ωB97M-V's barriers are 13 kJ/mol (17%) off on average, which is over a hundredfold in rate. It orders 49 of 53 clearly different pairs of molecules' rates rightly, but its differences are about as far off as the measured ones are large. Against 19 etch rates of Si, Ge and their compounds, each taken as one site's barrier, it's 27 kJ/mol (30%) off, and orders only 16 of 21 clear pairs rightly, so it doesn't predict selectivities. Its 22 activation energies are 30 kJ/mol (51%) too low on average. No molecule tested an oxidation, fluoride's attack on Si, or any bond of Si or Ge but Si–O, and nothing tested HfO₂, ZrO₂, a low-k film or any III–V compound but AlN. For Si–Si and Si–H bonds, ωB97M-V's barriers are 4 kJ/mol (5%) off on average against five etch rates of silicon, in baths with no oxidant. In our own tests, three new searches in place of the one, with an earlier and less thorough way of following them up, moved 102 barriers by 4 kJ/mol (6%) on average, 13 of them by over 10, and by at most 26. Converging and vibrating the structures again in a triple-zeta basis on every atom moved 21 smaller cases' barriers by 1.2 kJ/mol (1.4%) on average, and by at most 4. The forces leave out the grid's response. Adding it, on a finer grid, moved 34 structures' free energies by 0.3 kJ/mol on average (0.4% of a typical barrier), and by at most 3.", "separate_reactants": {"about": "The zero of every level is the cluster alone at 1 mol/L, and the etchant together with its waters at 13.8 mol/L, which is pure water's 55.3 shared among such clusters, each in the continuum.", "cluster": {"centre": "Si2", "centre's_charge": 1.71, "centre's_neighbours": [{"atoms": "Si2–Si5", "group": "Si(Ge)(Ge)(Si), which leaves", "length_ang": 2.312, "bond_order": 0.93, "charge": -0.2}, {"atoms": "Si2–F1", "group": "F", "length_ang": 1.607, "bond_order": 0.65, "charge": -0.57, "hydrogen_bonds_accepted": 0, "angle_from_the_leaving_atom": 114}, {"atoms": "Si2–F3", "group": "F", "length_ang": 1.607, "bond_order": 0.65, "charge": -0.58, "hydrogen_bonds_accepted": 0, "angle_from_the_leaving_atom": 114}, {"atoms": "Si2–F4", "group": "F", "length_ang": 1.607, "bond_order": 0.65, "charge": -0.58, "hydrogen_bonds_accepted": 0, "angle_from_the_leaving_atom": 114}], "highest_filled_eV": -9.778, "lowest_empty_eV": 0.845, "imaginary_modes_counted_as_real_per_cm": ["30i"]}, "etchant_with_its_waters": {"molecules": "4 H₂O", "highest_filled_eV": -11.552}}, "mechanism": "associative: the centre takes a new group, and the bond breaks afterwards", "lowest_path_found": [{"point": "the reactants' complex", "molecules": "Ge₂Si₃H₉F₃ + 4 H₂O", "free_energy_at_25_C_kJ_per_mol": {"ωB97M-V": 24.0, "PBE0-D3(BJ)": 28.7, "r²SCAN-D4": 24.2, "LC-ωPBE-D3(BJ)": 26.9, "ωB97M-V in C-PCM": 30.5}, "energy_without_thermal_terms_by_ωB97M-V_kJ_per_mol": -28.0, "centre": "Si2", "centre's_charge": 1.69, "centre's_neighbours": [{"atoms": "Si2–Si5", "group": "Si(Ge)(Ge)(Si), which leaves", "length_ang": 2.319, "bond_order": 0.92, "charge": -0.18}, {"atoms": "Si2–F1", "group": "F", "length_ang": 1.624, "bond_order": 0.62, "charge": -0.59, "hydrogen_bonds_accepted": 0, "angle_from_the_leaving_atom": 107}, {"atoms": "Si2–F3", "group": "F", "length_ang": 1.608, "bond_order": 0.64, "charge": -0.57, "hydrogen_bonds_accepted": 0, "angle_from_the_leaving_atom": 118}, {"atoms": "Si2–F4", "group": "F", "length_ang": 1.606, "bond_order": 0.64, "charge": -0.57, "hydrogen_bonds_accepted": 0, "angle_from_the_leaving_atom": 119}]}, {"point": "saddle 1", "what": "Between the two ends of its descents, Si2–O12 forms and H28 moves from O12 to O11.", "unstable_mode_per_cm": "208i", "that_mode_mostly_changes": ["Si2–O12"], "free_energy_at_25_C_kJ_per_mol": {"ωB97M-V": 55.7, "PBE0-D3(BJ)": 60.0, "r²SCAN-D4": 54.6, "LC-ωPBE-D3(BJ)": 58.7, "ωB97M-V in C-PCM": 56.0}, "energy_without_thermal_terms_by_ωB97M-V_kJ_per_mol": 9.8, "centre": "Si2", "centre's_charge": 1.7, "centre's_neighbours": [{"atoms": "Si2–Si5", "group": "Si(Ge)(Ge)(Si), which leaves", "length_ang": 2.34, "bond_order": 0.88, "charge": -0.19}, {"atoms": "Si2–F1", "group": "F", "length_ang": 1.617, "bond_order": 0.63, "charge": -0.58, "hydrogen_bonds_accepted": 0, "angle_from_the_leaving_atom": 102}, {"atoms": "Si2–F3", "group": "F", "length_ang": 1.618, "bond_order": 0.62, "charge": -0.58, "hydrogen_bonds_accepted": 0, "angle_from_the_leaving_atom": 101}, {"atoms": "Si2–F4", "group": "F", "length_ang": 1.625, "bond_order": 0.61, "charge": -0.57, "hydrogen_bonds_accepted": 1, "angle_from_the_leaving_atom": 101}, {"atoms": "Si2–O12", "group": "OH₂", "length_ang": 2.263, "bond_order": 0.25, "charge": -0.74, "hydrogen_bonds_accepted": 0, "angle_from_the_leaving_atom": 177}]}, {"point": "intermediate 1", "what": "an adduct", "molecules": "Ge₂Si₃H₁₀OF₃⁻ + H₃O⁺ + 2 H₂O", "free_energy_at_25_C_kJ_per_mol": {"ωB97M-V": 9.7, "PBE0-D3(BJ)": 8.2, "r²SCAN-D4": 3.2, "LC-ωPBE-D3(BJ)": 5.8, "ωB97M-V in C-PCM": 24.0}, "energy_without_thermal_terms_by_ωB97M-V_kJ_per_mol": -46.6, "centre": "Si2", "centre's_charge": 1.69, "centre's_neighbours": [{"atoms": "Si2–Si5", "group": "Si(Ge)(Ge)(Si), which leaves", "length_ang": 2.346, "bond_order": 0.85, "charge": -0.19}, {"atoms": "Si2–F1", "group": "F", "length_ang": 1.742, "bond_order": 0.45, "charge": -0.62, "hydrogen_bonds_accepted": 1, "angle_from_the_leaving_atom": 91}, {"atoms": "Si2–F3", "group": "F", "length_ang": 1.722, "bond_order": 0.49, "charge": -0.65, "hydrogen_bonds_accepted": 0, "angle_from_the_leaving_atom": 91}, {"atoms": "Si2–F4", "group": "F", "length_ang": 1.646, "bond_order": 0.6, "charge": -0.6, "hydrogen_bonds_accepted": 0, "angle_from_the_leaving_atom": 121}, {"atoms": "Si2–O9", "group": "OH", "length_ang": 1.695, "bond_order": 0.66, "charge": -0.85, "hydrogen_bonds_accepted": 1, "angle_from_the_leaving_atom": 124}], "imaginary_modes_counted_as_real_per_cm": ["79i"]}, {"point": "saddle 2", "what": "Between the two ends of its descents, Si2–Si5 breaks, H25 moves from O10 to Si5 and H26 moves from O9 to O10.", "unstable_mode_per_cm": "111i", "that_mode_mostly_changes": ["Si5–H25", "Si2–Si5"], "free_energy_at_25_C_kJ_per_mol": {"ωB97M-V": 73.1, "PBE0-D3(BJ)": 71.3, "r²SCAN-D4": 66.4, "LC-ωPBE-D3(BJ)": 91.8, "ωB97M-V in C-PCM": 86.2}, "energy_without_thermal_terms_by_ωB97M-V_kJ_per_mol": 25.4, "centre": "Si2", "centre's_charge": 2.06, "centre's_neighbours": [{"atoms": "Si2–Si5", "group": "Si(Ge)(Ge)(Si), which leaves", "length_ang": 3.239, "bond_order": 0.17, "charge": -0.43}, {"atoms": "Si2–F1", "group": "F", "length_ang": 1.59, "bond_order": 0.66, "charge": -0.56, "hydrogen_bonds_accepted": 0, "angle_from_the_leaving_atom": 81}, {"atoms": "Si2–F3", "group": "F", "length_ang": 1.592, "bond_order": 0.65, "charge": -0.56, "hydrogen_bonds_accepted": 0, "angle_from_the_leaving_atom": 78}, {"atoms": "Si2–F4", "group": "F", "length_ang": 1.603, "bond_order": 0.63, "charge": -0.58, "hydrogen_bonds_accepted": 0, "angle_from_the_leaving_atom": 177}, {"atoms": "Si2–O10", "group": "OH", "length_ang": 1.626, "bond_order": 0.76, "charge": -0.87, "hydrogen_bonds_accepted": 1, "angle_from_the_leaving_atom": 76}], "other_changing_bonds": [{"atoms": "Si5–H25", "length_ang": 2.503, "bond_order": 0.07}], "other_imaginary_modes_counted_as_real_per_cm": ["83i"]}, {"point": "the products' complex", "molecules": "SiHOF₃ + Ge₂Si₂H₁₀ + 3 H₂O", "free_energy_at_25_C_kJ_per_mol": {"ωB97M-V": -76.2, "PBE0-D3(BJ)": -63.4, "r²SCAN-D4": -77.5, "LC-ωPBE-D3(BJ)": -67.2, "ωB97M-V in C-PCM": -70.5}, "energy_without_thermal_terms_by_ωB97M-V_kJ_per_mol": -118.2, "centre": "Si2", "centre's_charge": 2.12, "centre's_neighbours": [{"atoms": "Si2–Si5", "group": "SiH(Ge)(Ge)(Si), which leaves", "length_ang": 4.408, "bond_order": 0, "charge": 0.08}, {"atoms": "Si2–F1", "group": "F", "length_ang": 1.591, "bond_order": 0.65, "charge": -0.57, "hydrogen_bonds_accepted": 0}, {"atoms": "Si2–F3", "group": "F", "length_ang": 1.59, "bond_order": 0.65, "charge": -0.57, "hydrogen_bonds_accepted": 0}, {"atoms": "Si2–F4", "group": "F", "length_ang": 1.59, "bond_order": 0.65, "charge": -0.57, "hydrogen_bonds_accepted": 0}, {"atoms": "Si2–O10", "group": "OH", "length_ang": 1.577, "bond_order": 0.87, "charge": -0.93, "hydrogen_bonds_accepted": 1}]}], "barrier": {"at_25_C_kJ_per_mol": {"ωB97M-V": 73.1, "PBE0-D3(BJ)": 71.3, "r²SCAN-D4": 66.4, "LC-ωPBE-D3(BJ)": 91.8, "ωB97M-V in C-PCM": 86.2}, "range_over_the_methods_kJ_per_mol": 25.4, "that_range_as_percent_of_ωB97M-V's_barrier": 35, "by_ωB97M-V_it_runs": "from the separate reactants to saddle 2", "its_parts_by_ωB97M-V_kJ_per_mol": {"energy_in_a_vacuum": 76.9, "the_continuum": -51.4, "zero_point_energy": 2.7, "thermal_enthalpy": -0.9, "minus_T_times_entropy": 46.0}, "the_same_rise_by_the_structures'_B3LYP-D4_kJ_per_mol": 95.6}, "rates": [{"celsius": 25, "barrier_by_ωB97M-V_kJ_per_mol": 73.1, "log10_of_the_rate_per_second_in_pure_water": {"ωB97M-V": 0.0, "PBE0-D3(BJ)": 0.3, "r²SCAN-D4": 1.2, "LC-ωPBE-D3(BJ)": -3.3, "ωB97M-V in C-PCM": -2.3}}, {"celsius": 80, "barrier_by_ωB97M-V_kJ_per_mol": 82.3, "log10_of_the_rate_per_second_in_pure_water": {"ωB97M-V": 0.7, "PBE0-D3(BJ)": 1.0, "r²SCAN-D4": 1.7, "LC-ωPBE-D3(BJ)": -2.1, "ωB97M-V in C-PCM": -1.2}}, {"celsius": 160, "barrier_by_ωB97M-V_kJ_per_mol": 95.7, "log10_of_the_rate_per_second_in_pure_water": {"ωB97M-V": 1.4, "PBE0-D3(BJ)": 1.6, "r²SCAN-D4": 2.2, "LC-ωPBE-D3(BJ)": -0.8, "ωB97M-V in C-PCM": -0.2}}], "another_path": {"mechanism": "associative: the centre takes a new group, and the bond breaks afterwards", "points": ["the reactants' complex", "saddle 1", "intermediate 1", {"point": "saddle 3", "what": "Between the two ends of its descents, Si2–Si5 breaks.", "unstable_mode_per_cm": "70i", "that_mode_mostly_changes": ["Si2–Si5"], "free_energy_at_25_C_kJ_per_mol": {"ωB97M-V": 75.8, "PBE0-D3(BJ)": 75.9, "r²SCAN-D4": 68.1, "LC-ωPBE-D3(BJ)": 93.5, "ωB97M-V in C-PCM": 93.8}, "energy_without_thermal_terms_by_ωB97M-V_kJ_per_mol": 21.1, "centre": "Si2", "centre's_charge": 2.03, "centre's_neighbours": [{"atoms": "Si2–Si5", "group": "Si(Ge)(Ge)(Si), which leaves", "length_ang": 3.16, "bond_order": 0.2, "charge": -0.43}, {"atoms": "Si2–F1", "group": "F", "length_ang": 1.6, "bond_order": 0.63, "charge": -0.57, "hydrogen_bonds_accepted": 0, "angle_from_the_leaving_atom": 80}, {"atoms": "Si2–F3", "group": "F", "length_ang": 1.599, "bond_order": 0.63, "charge": -0.57, "hydrogen_bonds_accepted": 0, "angle_from_the_leaving_atom": 73}, {"atoms": "Si2–F4", "group": "F", "length_ang": 1.617, "bond_order": 0.61, "charge": -0.6, "hydrogen_bonds_accepted": 0, "angle_from_the_leaving_atom": 171}, {"atoms": "Si2–O9", "group": "OH", "length_ang": 1.599, "bond_order": 0.83, "charge": -0.91, "hydrogen_bonds_accepted": 0, "angle_from_the_leaving_atom": 88}]}, {"point": "intermediate 2", "what": "an intermediate with the bond broken and a new group on the centre", "molecules": "SiHOF₃ + Ge₂Si₂H₉⁻ + H₃O⁺ + 2 H₂O", "free_energy_at_25_C_kJ_per_mol": {"ωB97M-V": 71.7, "PBE0-D3(BJ)": 66.5, "r²SCAN-D4": 58.0, "LC-ωPBE-D3(BJ)": 92.6, "ωB97M-V in C-PCM": 85.5}, "energy_without_thermal_terms_by_ωB97M-V_kJ_per_mol": 18.4, "centre": "Si2", "centre's_charge": 2.14, "centre's_neighbours": [{"atoms": "Si2–Si5", "group": "Si(Ge)(Ge)(Si), which leaves", "length_ang": 4.803, "bond_order": 0, "charge": -0.42}, {"atoms": "Si2–F1", "group": "F", "length_ang": 1.588, "bond_order": 0.66, "charge": -0.57, "hydrogen_bonds_accepted": 0, "angle_from_the_leaving_atom": 147}, {"atoms": "Si2–F3", "group": "F", "length_ang": 1.586, "bond_order": 0.66, "charge": -0.57, "hydrogen_bonds_accepted": 0, "angle_from_the_leaving_atom": 59}, {"atoms": "Si2–F4", "group": "F", "length_ang": 1.585, "bond_order": 0.66, "charge": -0.57, "hydrogen_bonds_accepted": 0, "angle_from_the_leaving_atom": 107}, {"atoms": "Si2–O10", "group": "OH", "length_ang": 1.588, "bond_order": 0.82, "charge": -0.91, "hydrogen_bonds_accepted": 1, "angle_from_the_leaving_atom": 59}]}, {"point": "saddle 4", "what": "Between the two ends of its descents, H22 moves from O12 to O10, H25 moves from O11 to Si5 and H29 moves from O10 to O11.", "unstable_mode_per_cm": "512i", "that_mode_mostly_changes": ["O10–H29", "O11–H29"], "free_energy_at_25_C_kJ_per_mol": {"ωB97M-V": 73.6, "PBE0-D3(BJ)": 63.8, "r²SCAN-D4": 53.2, "LC-ωPBE-D3(BJ)": 89.2, "ωB97M-V in C-PCM": 90.1}, "energy_without_thermal_terms_by_ωB97M-V_kJ_per_mol": 31.1, "centre": "Si2", "centre's_charge": 2.11, "centre's_neighbours": [{"atoms": "Si2–Si5", "group": "Si(Ge)(Ge)(Si), which leaves", "length_ang": 4.859, "bond_order": 0, "charge": -0.4}, {"atoms": "Si2–F1", "group": "F", "length_ang": 1.595, "bond_order": 0.65, "charge": -0.58, "hydrogen_bonds_accepted": 0, "angle_from_the_leaving_atom": 151}, {"atoms": "Si2–F3", "group": "F", "length_ang": 1.594, "bond_order": 0.65, "charge": -0.58, "hydrogen_bonds_accepted": 0, "angle_from_the_leaving_atom": 65}, {"atoms": "Si2–F4", "group": "F", "length_ang": 1.593, "bond_order": 0.65, "charge": -0.58, "hydrogen_bonds_accepted": 0, "angle_from_the_leaving_atom": 104}, {"atoms": "Si2–O10", "group": "O", "length_ang": 1.574, "bond_order": 0.9, "charge": -0.97, "hydrogen_bonds_accepted": 2, "angle_from_the_leaving_atom": 55}], "other_changing_bonds": [{"atoms": "Si5–H25", "length_ang": 2.155, "bond_order": 0.22}, {"atoms": "O10–H22", "length_ang": 1.522, "bond_order": 0.18}, {"atoms": "O10–H29", "length_ang": 1.229, "bond_order": 0.39}, {"atoms": "O11–H25", "length_ang": 1.042, "bond_order": 0.64}, {"atoms": "O11–H29", "length_ang": 1.183, "bond_order": 0.44}, {"atoms": "O12–H22", "length_ang": 1.03, "bond_order": 0.64}], "other_imaginary_modes_counted_as_real_per_cm": ["20i"]}, "the products' complex"], "barrier_at_25_C_kJ_per_mol": {"ωB97M-V": 75.8, "PBE0-D3(BJ)": 75.9, "r²SCAN-D4": 68.1, "LC-ωPBE-D3(BJ)": 93.5, "ωB97M-V in C-PCM": 93.8}}, "other_minima": [{"point": "intermediate 3", "what": "an adduct", "molecules": "Ge₂Si₃H₁₁OF₃ + 3 H₂O", "free_energy_at_25_C_kJ_per_mol": {"ωB97M-V": 11.9, "PBE0-D3(BJ)": 11.8, "r²SCAN-D4": 5.6, "LC-ωPBE-D3(BJ)": 7.9, "ωB97M-V in C-PCM": 21.6}, "energy_without_thermal_terms_by_ωB97M-V_kJ_per_mol": -38.9, "centre": "Si2", "centre's_charge": 1.69, "centre's_neighbours": [{"atoms": "Si2–Si5", "group": "Si(Ge)(Ge)(Si), which leaves", "length_ang": 2.337, "bond_order": 0.87, "charge": -0.19}, {"atoms": "Si2–F1", "group": "F", "length_ang": 1.702, "bond_order": 0.5, "charge": -0.64, "hydrogen_bonds_accepted": 0, "angle_from_the_leaving_atom": 92}, {"atoms": "Si2–F3", "group": "F", "length_ang": 1.722, "bond_order": 0.48, "charge": -0.62, "hydrogen_bonds_accepted": 1, "angle_from_the_leaving_atom": 93}, {"atoms": "Si2–F4", "group": "F", "length_ang": 1.64, "bond_order": 0.61, "charge": -0.59, "hydrogen_bonds_accepted": 0, "angle_from_the_leaving_atom": 125}, {"atoms": "Si2–O11", "group": "OH₂", "length_ang": 1.74, "bond_order": 0.56, "charge": -0.72, "hydrogen_bonds_accepted": 0, "angle_from_the_leaving_atom": 120}], "imaginary_modes_counted_as_real_per_cm": ["21i"]}], "net_reaction": {"about": "That bond's reaction with the neutral reagent, between separate molecules in the continuum with no explicit water, each at 1 mol/L but for water, which is pure. Against eight measured equilibria, ωB97M-V's net reactions are 28 kJ/mol (109%) too favourable for the four in which HF replaces a borate's OH, and 6 (47%) off on average for the rest.", "smiles": "F[Si](F)(F)[Si]([SiH3])([GeH3])[GeH3] + O >> O[Si](F)(F)F + [SiH3][SiH]([GeH3])[GeH3]", "free_energy_at_25_C_kJ_per_mol": {"ωB97M-V": -104.0, "PBE0-D3(BJ)": -86.8, "r²SCAN-D4": -102.6, "LC-ωPBE-D3(BJ)": -89.9, "CCSD(T)": -105.5, "ωB97M-V in C-PCM": -112.5}, "energy_without_thermal_terms_by_ωB97M-V_kJ_per_mol": -81.2}, "other_saddles_or_held_points": {"about": "These are the structures' own B3LYP-D4 energies, with no thermal terms, above the reactants' complex. None is on the paths above.", "list": [{"between": ["the reactants' complex", "intermediate 3"], "is_a_saddle": true, "energy_kJ_per_mol": 4.2, "changing_bonds_ang": ["Si–O 2.14"]}, {"between": ["the products' complex", "intermediate 3"], "is_a_saddle": true, "energy_kJ_per_mol": 81.0, "changing_bonds_ang": ["Si–Si 3.28"]}]}, "starts_in_the_search": 8239, "series": ["SiF₃ bound to a larger piece of Si or SiGe, in which what changes is the group that leaves", "SiF₃–Si(SiH₃)(GeH₃)₂ with each etchant"], "structures_ang": {"the separate cluster": ["F -1.769 -1.882 -1.899", "Si -1.074 -0.434 -1.874", "F -0.157 -0.409 -3.194", "F -2.270 0.589 -2.202", "Si 0.058 0.033 0.086", "Si 0.587 2.317 -0.001", "Ge 2.007 -1.364 0.106", "Ge -1.454 -0.488 1.874", "H 1.434 2.602 -1.187", "H 1.330 2.685 1.231", "H -0.657 3.124 -0.083", "H 2.781 -1.103 1.412", "H 2.906 -1.032 -1.099", "H 1.586 -2.843 0.046", "H -1.766 -1.995 1.861", "H -0.783 -0.113 3.208", "H -2.760 0.312 1.714"], "the reactants' complex": ["F -0.672 0.086 -3.182", "Si -0.628 -0.158 -1.577", "F -2.087 -0.784 -1.322", "F 0.428 -1.364 -1.480", "Si -0.127 1.876 -0.582", "Si 0.169 3.384 -2.354", "Ge -1.995 2.532 0.765", "Ge 1.882 1.681 0.706", "O 1.031 -4.264 0.354", "O 1.932 -1.964 1.547", "O -0.552 -0.892 1.059", "O -1.541 -3.407 0.766", "H -1.069 3.485 -3.170", "H 1.285 2.946 -3.233", "H 0.493 4.729 -1.809", "H -1.795 3.990 1.222", "H -2.101 1.628 2.008", "H -3.302 2.434 -0.045", "H 2.577 3.057 0.746", "H 1.560 1.242 2.145", "H 2.839 0.660 0.063", "H 1.459 -3.481 0.783", "H 1.303 -5.026 0.886", "H 2.590 -1.459 1.044", "H 1.087 -1.467 1.424", "H -1.016 -1.767 0.994", "H -1.043 -0.383 1.722", "H -2.046 -3.499 -0.056", "H -0.660 -3.816 0.577"], "saddle 1": ["F -1.701 0.056 0.986", "Si -0.646 1.059 0.282", "F -0.883 2.637 0.552", "F -0.188 0.604 -1.210", "Si 1.310 0.673 1.508", "Si 0.878 1.089 3.772", "Ge 2.022 -1.595 1.224", "Ge 3.026 2.149 0.729", "O 0.284 -2.078 -2.238", "O -2.051 -1.936 -3.670", "O -3.671 -0.710 -1.862", "O -2.482 1.502 -0.963", "H -0.177 0.174 4.283", "H 2.108 0.881 4.582", "H 0.418 2.489 3.971", "H 2.660 -1.794 -0.166", "H 0.835 -2.570 1.363", "H 3.074 -1.957 2.293", "H 2.612 3.623 0.920", "H 4.339 1.910 1.502", "H 3.298 1.911 -0.772", "H 0.339 -1.192 -1.841", "H 1.111 -2.177 -2.735", "H -2.337 -2.836 -3.890", "H -1.183 -2.045 -3.209", "H -3.096 -1.192 -2.513", "H -3.804 -1.334 -1.133", "H -2.934 0.675 -1.300", "H -3.163 1.982 -0.465"], "intermediate 1": ["F 0.368 1.334 1.839", "Si 0.323 1.989 0.226", "F 0.236 2.689 -1.345", "F 1.100 3.329 0.782", "Si 1.515 0.143 -0.598", "Si 2.711 0.701 -2.530", "Ge -0.047 -1.572 -1.197", "Ge 2.987 -0.782 1.042", "O -1.367 2.035 0.353", "O -3.829 -1.281 -0.345", "O -0.865 -0.911 2.720", "O -2.799 0.222 1.481", "H 1.794 1.007 -3.661", "H 3.572 1.894 -2.304", "H 3.595 -0.419 -2.955", "H -1.226 -0.993 -2.014", "H -0.638 -2.264 0.050", "H 0.626 -2.662 -2.062", "H 3.902 0.305 1.650", "H 3.900 -1.870 0.432", "H 2.194 -1.430 2.198", "H -1.807 2.392 -0.435", "H -2.266 0.967 1.025", "H -4.658 -0.922 -0.701", "H -3.227 -1.331 -1.107", "H -0.547 -1.687 2.231", "H -0.244 -0.189 2.478", "H -3.206 -0.367 0.752", "H -2.097 -0.328 1.995"], "saddle 2": ["F 2.864 -1.790 0.182", "Si 1.790 -1.435 -0.936", "F 1.868 0.108 -1.323", "F 2.417 -2.125 -2.241", "Si 0.375 -0.042 1.622", "Si 1.457 -0.043 3.705", "Ge -1.895 0.039 2.429", "Ge 0.636 2.286 1.073", "O -1.469 -1.072 -2.662", "O 0.325 -2.136 -0.865", "O -2.184 0.981 -1.360", "O 0.127 -0.289 -4.490", "H 2.938 0.112 3.559", "H 1.262 -1.336 4.431", "H 1.043 1.020 4.674", "H -2.249 1.171 3.438", "H -2.936 0.217 1.280", "H -2.333 -1.279 3.129", "H -0.084 2.659 -0.259", "H 2.121 2.674 0.824", "H 0.110 3.330 2.103", "H -0.837 -0.761 -3.420", "H -1.761 -0.227 -2.128", "H -2.531 0.712 -0.489", "H -0.122 -1.854 -0.031", "H -0.908 -1.607 -2.044", "H -1.422 1.552 -1.151", "H 0.880 0.171 -4.083", "H 0.519 -1.038 -4.969"], "the products' complex": ["F -3.299 -2.669 1.817", "Si -1.871 -1.968 1.824", "F -2.174 -0.421 2.025", "F -1.136 -2.455 3.148", "Si 0.016 1.569 -0.010", "Si 1.273 2.496 -1.756", "Ge 1.505 0.579 1.580", "Ge -1.298 3.257 1.056", "O 1.351 -1.754 -2.399", "O -1.082 -2.295 0.498", "O -1.404 -1.663 -2.253", "O 1.314 -2.870 0.050", "H 2.239 3.494 -1.223", "H 0.404 3.174 -2.755", "H 2.044 1.433 -2.458", "H 0.767 -0.375 2.541", "H 2.624 -0.223 0.881", "H 2.171 1.684 2.426", "H -2.091 2.682 2.249", "H -2.304 3.884 0.066", "H -0.384 4.382 1.585", "H -0.069 -2.524 0.384", "H 0.370 -1.635 -2.441", "H 1.935 -2.422 0.646", "H -0.885 0.534 -0.576", "H -1.742 -0.759 -2.351", "H 1.718 -0.857 -2.419", "H 1.447 -2.443 -0.842", "H -1.440 -1.835 -1.289"], "saddle 3": ["F -2.609 1.376 -1.191", "Si -2.787 0.800 0.291", "F -2.315 1.846 1.406", "F -4.389 0.964 0.435", "Si 0.365 0.970 0.143", "Si 0.903 3.257 0.118", "Ge 1.046 0.492 2.403", "Ge 2.378 0.172 -0.933", "O -2.626 -0.768 0.559", "O 0.197 -2.836 -1.550", "O -0.763 -0.802 -2.642", "O -0.569 -2.512 0.877", "H 0.780 3.841 -1.255", "H 2.281 3.623 0.574", "H -0.022 4.063 0.972", "H 0.056 1.037 3.470", "H 2.447 1.004 2.846", "H 1.102 -1.045 2.678", "H 2.370 0.389 -2.473", "H 2.593 -1.360 -0.752", "H 3.711 0.813 -0.444", "H -1.712 -0.902 -2.825", "H -1.777 -1.265 0.644", "H 1.169 -2.749 -1.596", "H -0.062 -2.747 -0.561", "H -0.216 -1.998 -2.048", "H -0.704 -0.134 -1.921", "H 0.119 -2.222 1.505", "H -0.966 -3.307 1.270"], "intermediate 2": ["F -2.862 -3.703 1.925", "Si -1.748 -2.574 1.842", "F -2.488 -1.210 2.169", "F -0.725 -2.873 3.014", "Si -0.354 1.536 -0.215", "Si 1.467 2.329 -1.478", "Ge 0.986 0.796 1.654", "Ge -1.010 3.663 0.717", "O 1.020 -1.664 -2.501", "O -0.986 -2.566 0.448", "O -1.524 -1.173 -1.593", "O 1.578 -2.407 -0.226", "H 2.515 3.138 -0.775", "H 1.032 3.182 -2.629", "H 2.221 1.195 -2.106", "H 0.199 -0.009 2.728", "H 2.128 -0.186 1.226", "H 1.754 1.883 2.466", "H -2.052 3.526 1.865", "H -1.702 4.582 -0.331", "H 0.127 4.540 1.323", "H 0.664 -2.564 0.153", "H 0.058 -1.460 -2.390", "H 1.945 -1.650 0.281", "H -1.372 -0.240 -1.238", "H -2.410 -1.182 -1.992", "H 1.447 -0.814 -2.703", "H 1.392 -2.059 -1.251", "H -1.298 -2.037 -0.384"], "saddle 4": ["F -2.734 -3.834 1.984", "Si -1.693 -2.634 1.838", "F -2.508 -1.331 2.261", "F -0.614 -2.882 2.983", "Si -0.238 1.500 -0.262", "Si 1.575 2.349 -1.493", "Ge 1.026 0.792 1.665", "Ge -1.060 3.583 0.627", "O 1.100 -1.593 -2.568", "O -1.039 -2.541 0.410", "O -1.612 -1.112 -1.441", "O 1.424 -2.445 -0.223", "H 2.565 3.202 -0.763", "H 1.128 3.176 -2.657", "H 2.385 1.240 -2.094", "H 0.159 0.122 2.768", "H 2.093 -0.297 1.315", "H 1.858 1.876 2.413", "H -2.128 3.381 1.739", "H -1.767 4.450 -0.453", "H 0.004 4.525 1.264", "H 0.452 -2.540 0.102", "H 0.149 -1.370 -2.563", "H 1.826 -1.737 0.325", "H -1.293 -0.175 -1.113", "H -2.568 -1.046 -1.614", "H 1.559 -0.748 -2.711", "H 1.352 -2.074 -1.205", "H -1.401 -1.837 -0.531"], "intermediate 3": ["F 1.457 1.648 -1.368", "Si -0.128 1.455 -0.778", "F -1.782 1.229 -0.355", "F -0.445 3.034 -1.085", "Si 0.640 0.607 1.260", "Si 2.732 1.506 1.805", "Ge -0.907 0.912 3.055", "Ge 0.924 -1.739 0.859", "O 1.500 -0.853 -3.292", "O -3.154 -1.109 0.208", "O -0.410 0.382 -2.119", "O -2.392 -1.141 -2.388", "H 3.159 1.067 3.162", "H 3.770 1.068 0.834", "H 2.692 2.993 1.799", "H -2.203 0.109 2.820", "H -0.293 0.444 4.393", "H -1.289 2.401 3.207", "H 1.579 -2.449 2.063", "H -0.433 -2.420 0.584", "H 1.826 -1.966 -0.376", "H 2.188 -0.281 -3.669", "H 1.953 -1.372 -2.606", "H -2.591 -1.701 0.732", "H -2.701 -0.244 0.249", "H 0.385 -0.048 -2.606", "H -1.255 -0.234 -2.216", "H -2.737 -1.291 -1.467", "H -2.085 -2.006 -2.701"]}, "run_times": ["search by a learned potential (OrbMol-v2) plus a model of solvation (29 atoms): 1,033 s on 32 vCPUs (AMD EPYC).", "convergence of saddles, with the descents to their ends, by B3LYP-D4 in C-PCM water, in PySCF, 7 runs (29 atoms): 852 to 2,395 s each on 16 vCPUs (AMD EPYC, Intel Xeon).", "relaxation of the lowest candidates by B3LYP-D4 in C-PCM water, in PySCF, 8 runs (29 atoms): 143 to 3,327 s each on 16 vCPUs (AMD EPYC, Intel Xeon).", "vibrations by B3LYP-D4 in C-PCM water, in PySCF, 10 runs (29 atoms): 834 to 1,297 s each on 32 vCPUs (AMD EPYC, Intel Xeon).", "def2-TZVPD single points in PySCF, in four functionals in SMD water, and in ωB97M-V also in C-PCM and a vacuum, 11 runs (29 atoms): 734 to 1,023 s each on 8 vCPUs (AMD EPYC, Intel Xeon).", "search by a learned potential (OrbMol-v2) plus a model of solvation, 4 runs (12 to 17 atoms): 23 to 287 s each on 16 vCPUs (AMD EPYC).", "relaxation of the lowest candidates by B3LYP-D4 in C-PCM water, in PySCF (17 atoms): 269 s on 8 vCPUs (Intel Xeon).", "vibrations by B3LYP-D4 in C-PCM water, in PySCF, 2 runs (14 to 17 atoms): 206 to 373 s each on 16 vCPUs (AMD EPYC, Intel Xeon).", "relaxation of the lowest candidates by B3LYP-D4 in C-PCM water, in PySCF, 4 runs (3 to 14 atoms): 16 to 133 s each on 4 vCPUs (AMD EPYC).", "vibrations by B3LYP-D4 in C-PCM water, in PySCF, 3 runs (3 to 12 atoms): 7 to 235 s each on 4 vCPUs (AMD EPYC, Intel Xeon).", "search by a learned potential (OrbMol-v2) plus a model of solvation, 2 runs (3 to 6 atoms): 10 to 93 s each on 4 vCPUs (AMD EPYC).", "def2-TZVPD single points in PySCF, in four functionals in SMD water, and in ωB97M-V also in C-PCM and a vacuum, 5 runs (3 to 17 atoms): 18 to 375 s each on 4 vCPUs (AMD EPYC)."]}